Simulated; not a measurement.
{"formula": "CaPt3Al5", "space_group": "Cmcm", "property": "Bader charges", "method": {"name": "r²SCAN, with Bader's analysis of the density", "program": "our DFT code", "known_error": "In our tests on over 100 crystals, our DFT code's and VASP's mean charges of an element differed by 0.01 e in the median, and by about 0.3 e at most, in perchlorates, where our DFT code's match a calculation with all the electrons."}, "notes": ["Sites are numbered by element in the order of the structure's list, and are given only where an element's atoms differ by 0.05 e or more.", "A Bader charge is not an oxidation state: in a salt it's usually smaller, and in an alloy it also counts how the atoms share the space.", "Our own script averages the atoms' charges, and gives any maximum of the density on a bond between two like atoms of a non-metal or metalloid to those atoms.", "Electrons between the atoms, as in an electride, count as an atom's unless the density has a maximum there.", "The values leave out spin–orbit coupling."], "caution": "The crystal's structure or ground state is in some doubt; see the notes after the results.", "structure": {"cell": {"a": 4.047, "b": 12.851, "c": 12.666}, "sites": [["Ca", "4c", 0, 0.1544, 0.25], ["Pt", "4c", 0, 0.875, 0.25], ["Pt", "8f", 0, 0.3899, 0.5427], ["Al", "4a", 0, 0, 0], ["Al", "8f", 0, 0.2014, 0.5633], ["Al", "8f", 0, 0.4396, 0.1483]], "relaxed_in": "r²SCAN", "starting_structure": "a calculated one from the Alexandria database"}, "values": {"mean_charges_e": {"Ca": 1.51, "Pt": -3.66, "Al": 1.89}, "charges_of_unlike_sites_e": {"Pt1": -3.58, "Pt2": -3.7, "Al1": 1.94, "Al2": 1.89, "Al3": 1.87}, "mean_basin_volumes_Å3": {"Ca": 15.3, "Pt": 37.8, "Al": 7.2}}, "ground_state": {"method": "r²SCAN", "program": "our DFT code", "energy_above_hull_meV_per_atom": 85, "magnetic_order": "none"}, "notes_on_the_results": {"notes": ["The remaining notes are on the crystal's structure and ground state.", "The crystal lies 85 meV per atom above another structure of this formula, one built by analogy with a form of CePt₃Al₅, in space group Pnma."]}, "run_times": {"this_property": ["Our DFT code, r²SCAN single point with Bader charges (18 atoms, 288 k-points): 40 s on 16 vCPUs (Intel Xeon)."]}}